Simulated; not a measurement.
{"formula": "La3Y2Mg3", "space_group": "Immm", "property": "magnetic moments under pressure", "method": {"name": "r²SCAN, from cells of slightly less and more volume with the shape and atoms relaxed, at 0 K", "program": "dft", "known_error": "In our tests of r²SCAN on three strongly magnetic metals, the net moment's fall with pressure was within 12% of the measured one in two of them, but three times too small in YFe₂, and in 29 crystals whose d ln m/d ln V was 1 or more, another meta-GGA found no magnetic order in half, and typically differed by a factor of two in the rest."}, "caution": "The crystal's structure or ground state is in some doubt; see the notes after the results.", "structure": {"cell": {"a": 3.858, "b": 5.723, "c": 23.122}, "sites": [["La", "2a", 0, 0, 0], ["La", "4j", 0.5, 0, 0.3744], ["Y", "4i", 0, 0, 0.2352], ["Mg", "2c", 0.5, 0.5, 0], ["Mg", "4j", 0.5, 0, 0.1217]], "relaxed_in": "r²SCAN", "starting_structure": "a calculated one from the Alexandria database"}, "values": {"log_moment_slope_with_log_volume": 8.4, "hydrostatic_bulk_modulus_GPa": 34.3}, "ground_state": {"method": "r²SCAN", "program": "dft", "energy_above_hull_meV_per_atom": 24, "magnetic_order": "ferromagnetic", "kind_of_order_is_decided_in_this_method": false}, "notes_on_the_results": {"notes": ["With 2% less and more volume (steps of 0.02 in ln V), and the shape and atoms relaxed, in the same magnetic order, the pressure changes by +0.71 and −0.66 GPa, which is a bulk modulus of 34.3 GPa. Each 1% of volume changes a by 0.28%, b by 0.38% and c by 0.34%.", "The integral of the spin density's size, which is 0.13 μB per atom, changes by −17.90% when squeezed and by +15.68% when stretched, so d ln m/d ln V is 8.40. The net moment changes by −0.147 and +0.126 μB per formula unit.", "The remaining notes are on the crystal's structure and ground state.", "The magnetic order is undecided, since the lowest states are too close to rank with confidence. DFT often gives a metal weak moments that the real one lacks, so this one's may not be real."]}, "run_times": {"this_property": ["r²SCAN relaxation in a fixed cell, 8 runs (8 atoms, 400 k-points, spin-polarised): from 38 s (2 steps) to 1.7 min (4 steps) on 16 vCPUs (AMD EPYC), summing to 8.2 min."]}}